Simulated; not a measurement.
{"formula": "YSi3N5", "space_group": "P2_12_12_1", "property": "large polarons", "method": {"name": "r²SCAN, by Fröhlich's model and Feynman's solution of it, from the band masses, the Born charges and the vibrations at Γ", "program": "dft", "known_error": "In our tests on six simple semiconductors and halides, the electrons' coupling lay within 20% of the value that follows from measurements in five (listed by Devreese, arXiv:cond-mat/0004497) and was half of it in CuCl (whose measured phonon we took from memory), and holes, edges of d or f bands and compounds of Pb, Bi or Po weren't tested."}, "notes": ["Masses are in electron masses, at the polar phonons' energy from each band edge, and α is the Fröhlich coupling. The model leaves out short-range forces, which can trap a carrier whatever its α.", "Here k is in the reciprocal vectors of the cell that is given.", "The remaining notes are on the crystal's structure and ground state.", "The gap in r²SCAN is typically 20 to 30% too narrow, by our tests."], "caution": "Some of these results are doubtful; see the notes after them.", "values": {"electron_frohlich_coupling": null, "electron_polaron_binding_meV": null, "electron_polaron_mass_m_e": null, "hole_frohlich_coupling": 5.24, "hole_polaron_binding_meV": 352, "hole_polaron_mass_m_e": null, "mean_longitudinal_polar_phonon_meV": 63}, "structure": {"cell": {"a": 4.715, "b": 7.74, "c": 11.158}, "sites": [["Y", "4a", 0.0034, 0.0536, 0.3201], ["Si", "4a", 0.0039, 0.7914, 0.5824], ["Si", "4a", 0.0318, 0.6626, 0.8354], ["Si", "4a", 0.0412, 0.9634, 0.0399], ["N", "4a", 0.0782, 0.8431, 0.9163], ["N", "4a", 0.1812, 0.8819, 0.1693], ["N", "4a", 0.183, 0.7045, 0.6994], ["N", "4a", 0.2048, 0.4782, 0.9002], ["N", "4a", 0.2275, 0.1452, 0.9839]], "relaxed_in": "r²SCAN", "starting_structure": "a guess, made by putting other elements into another crystal's structure, and relaxing or resizing it with learned potentials"}, "ground_state": {"method": "r²SCAN", "program": "dft", "energy_above_hull_meV_per_atom": 31, "magnetic_order": "none"}, "notes_on_the_results": {"notes": ["ε∞ is 4.81 and ε₀ is 14.8, and 1/ε∞ − 1/ε₀, as a mean over directions, is 0.140. The longitudinal polar modes that screen most lie between 19 and 135 meV. One mean stands for them only roughly.", "Electrons, at a point near k = (0.29, 0, 0): the conductivity mass is 2.1, and α uses ⟨√m⟩² = 2.2. Summed over the polar modes, α is 3.30, and with a mean phonon of 63 meV the length √(ħ/2mω) is 5.2 Å. The polaron is bound by 217 meV, and its mass is 4.5. So heavy a carrier, with so short a length, may really be a small polaron, which this model doesn't describe. None of these numbers for the electrons counts as a value, since in r²SCAN another valley at a point near k = (0, 0.41, 0), or a flat stretch of the band, lies within 0.05 eV of their edge, and the model leaves that out.", "Holes, at a point near k = (0.19, 0, 0): the conductivity mass is 4.7, and α uses ⟨√m⟩² = 5.4. Summed over the polar modes, α is 5.24, and with a mean phonon of 62 meV the length √(ħ/2mω) is 3.4 Å. The polaron is bound by 352 meV, and its mass is 32. With the band's anisotropy, the coupling is taken to add to the polaron's mass as α = 5.99 would in a round band. By direction and band, the masses run from about 2.8 to 14 or more, so one mass stands for them only roughly. The polaron's mass counts as no value, since at so strong a coupling it rises steeply with any error in α, and the carrier may trap itself."]}, "run_times": {"this_property": ["r²SCAN DFPT Γ-point phonons, permittivity and Born charges with their ground state (36 atoms, 30 k-points, further k-points of its own for the field's response): 2.4 min on 16 vCPUs (AMD EPYC).", "r²SCAN single point with band energies, 3 runs (36 atoms, 30 k-points): from 12 s (bands at 12 k-points) to 46 s (bands at 99 k-points) on 16 vCPUs (AMD EPYC), summing to 98 s.", "r²SCAN single point with band energies, 6 runs (36 atoms, 30 k-points): from 18 s (bands at 1 k-point) to 28 s (bands at 6 k-points) on 4 vCPUs (AMD EPYC), summing to 2.2 min.", "Together these used 74 vCPU-minutes."]}}